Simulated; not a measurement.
{"formula": "Hf2AgAu", "space_group": "Pmma", "property": "Mössbauer parameters", "of": {"nucleus": "197Au"}, "method": {"name": "r²SCAN", "program": "dft", "known_error": "Those of linear gold(I) were 11 to 38% too small, and those of square-planar gold(III) up to 1.9 mm/s off, most of all where the measured one is near zero."}, "notes": ["Spin–orbit coupling is left out, which can move the gradients at and beside Hf and Au. In our tests it moved some heavy elements' by next to nothing, and Bi's in Bi₂Se₃ by over half.", "The line was fitted to shifts from −1.47 to +2.45 mm/s, so one outside that range may be further off."], "values": {"sites": {"Au": {"isomer_shift_mm_per_s": null, "quadrupole_splitting_mm_per_s": -1.7, "Vzz_1e21_V_per_m2": -15.8, "asymmetry": 0.31, "Vzz_axis": "along c (towards a neighbouring Hf)"}}}, "structure": {"cell": {"a": 4.884, "b": 4.883, "c": 6.463}, "sites": [["Hf", "2e", 0.25, 0, 0.1413], ["Hf", "2f", 0.25, 0.5, 0.8516], ["Ag", "2e", 0.25, 0, 0.6147], ["Au", "2f", 0.25, 0.5, 0.3732]], "relaxed_in": "r²SCAN", "starting_structure": "a calculated one from the Open Quantum Materials Database"}, "ground_state": {"method": "r²SCAN", "program": "dft", "energy_above_hull_meV_per_atom": 0, "magnetic_order": "none"}, "notes_on_the_results": {"notes": ["The parameters are for atoms at rest. Velocities are for the γ ray of 77.3 keV. The splitting has the sign of eQVzz, for the ground level's tabulated quadrupole moment Q of +547 mb (Stone, IAEA, INDC(NDS)-0833, 2021).", "At Au the isomer shift comes out as +4.80 mm/s.", "By Löwdin's projections in the DFT code, Au's d orbitals hold 9.55 electrons, and dxy + dx²−y² − (dxz + dyz)/2 − dz² is +0.03, with z along the axis of Vzz. These counts move charge from anions to cations, so they compare only between sites with like neighbours, and to about 0.03 electron. A positive imbalance makes Vzz more positive, but uneven p orbitals, which aren't counted, often outweigh it.", "The isomer shift is against a source in Pt, from the density at the nucleus by a straight line that is fitted to the measured shifts of 12 sites. It misses those by nearly a fifth of their range, so the shift isn't given as a value."]}, "run_times": {"this_property": ["r²SCAN single point with electric field gradients (8 atoms, 2,592 k-points): 59 s on 16 vCPUs (Intel Xeon).", "r²SCAN single point with electric field gradients on a coarser k-mesh as a check (8 atoms, 1,134 k-points): 2.1 min on 4 vCPUs (Intel Xeon).", "r²SCAN single point (8 atoms, 588 k-points): 36 s on 4 vCPUs (Intel Xeon).", "Together these used 26 vCPU-minutes."]}}